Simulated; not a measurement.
{"formula": "C6H14F4HfN2O2", "space_group": "C2/c", "property": "electric field gradients and quadrupole couplings", "method": {"name": "r²SCAN+rVV10", "program": "dft", "known_error": "In our tests on 74 crystals, 83 quadrupole couplings of various elements lay typically 10% from the measured ones, and within 25% four times in five, though small ones can be far off."}, "notes": ["The gradients are for atoms at rest. Vzz is the tensor's principal value of largest size. A coupling is the size of eQVzz/h, for the isotope's tabulated quadrupole moment Q (Stone, IAEA, INDC(NDS)-0833, 2021). A site's number counts its element's sites in the structure's order.", "Spin–orbit coupling is left out, which can move the gradients at and beside Hf. In our tests it moved some heavy elements' by next to nothing, and Bi's in Bi₂Se₃ by over half.", "Our tests had no ²H, and no ¹⁴N in a molecule. Where water or a CH₃, NH₃ or NH₄ group turns, a measured coupling is an average, and can be far smaller.", "The remaining notes are on the crystal's structure and ground state.", "In a crystal of molecules, the gap in r²SCAN+rVV10 was typically 35 to 45% narrower than by G₀W₀ in our tests."], "caution": "Some of these results are doubtful; see the notes after them.", "values": {"sites": {"N": {"Vzz_1e21_V_per_m2": -5.76, "asymmetry": 0.07, "Vzz_axis": "at 89° to its shortest bond (to C)", "isotope": "14N", "quadrupole_coupling_size_MHz": 2.85, "highest_NQR_line_MHz": 2.19}, "H1": {"Vzz_1e21_V_per_m2": 2.49, "asymmetry": 0.08, "isotope": "2H", "quadrupole_coupling_size_MHz": 0.172, "highest_NQR_line_MHz": 0.132}, "H2": {"Vzz_1e21_V_per_m2": 2.74, "asymmetry": 0.08, "isotope": "2H", "quadrupole_coupling_size_MHz": 0.189, "highest_NQR_line_MHz": 0.146}, "H3": {"Vzz_1e21_V_per_m2": 2.62, "asymmetry": 0.06, "isotope": "2H", "quadrupole_coupling_size_MHz": 0.181, "highest_NQR_line_MHz": 0.139}, "H4": {"Vzz_1e21_V_per_m2": 2.71, "asymmetry": 0.06, "isotope": "2H", "quadrupole_coupling_size_MHz": 0.187, "highest_NQR_line_MHz": 0.143}, "H5": {"Vzz_1e21_V_per_m2": 2.7, "asymmetry": 0.08, "isotope": "2H", "quadrupole_coupling_size_MHz": 0.186, "highest_NQR_line_MHz": 0.144}, "H6": {"Vzz_1e21_V_per_m2": 2.74, "asymmetry": 0.07, "isotope": "2H", "quadrupole_coupling_size_MHz": 0.189, "highest_NQR_line_MHz": 0.145}, "H7": {"Vzz_1e21_V_per_m2": 2.83, "asymmetry": 0.06, "isotope": "2H", "quadrupole_coupling_size_MHz": 0.196, "highest_NQR_line_MHz": 0.15}, "Hf": {"Vzz_1e21_V_per_m2": -16.1, "asymmetry": 0.0, "isotope": "177Hf", "quadrupole_coupling_size_MHz": 1309, "highest_NQR_line_MHz": 281}, "C1": {"Vzz_1e21_V_per_m2": 3.47, "asymmetry": 0.8}, "C2": {"Vzz_1e21_V_per_m2": 3.6, "asymmetry": 0.1}, "C3": {"Vzz_1e21_V_per_m2": 3.71, "asymmetry": 0.02}, "O": {"Vzz_1e21_V_per_m2": -12.1, "asymmetry": 0.93, "isotope": "17O", "quadrupole_coupling_size_MHz": 7.52, "highest_NQR_line_MHz": 2.01}, "F1": {"Vzz_1e21_V_per_m2": 2.32, "asymmetry": 0.23}, "F2": {"Vzz_1e21_V_per_m2": 1.7, "asymmetry": 0.08}}}, "structure": {"cell": {"a": 13.835, "b": 6.849, "c": 11.31, "beta": 99.86}, "sites": [["N", "8f", 0.1418, 0.0803, 0.017], ["H", "8f", 0.017, 0.2441, 0.0101], ["H", "8f", 0.0742, 0.0674, 0.1691], ["H", "8f", 0.1407, 0.146, 0.6409], ["H", "8f", 0.205, 0.1293, 0.4198], ["H", "8f", 0.2046, 0.0686, 0.1982], ["H", "8f", 0.2117, 0.4992, 0.4703], ["H", "8f", 0.2363, 0.1157, 0.8927], ["Hf", "4e", 0, 0.5076, 0.25], ["C", "8f", 0.0752, 0.2, 0.9614], ["C", "8f", 0.1398, 0.0134, 0.1386], ["C", "8f", 0.2231, 0.0127, 0.9611], ["O", "8f", 0.0779, 0.2632, 0.857], ["F", "8f", 0.0744, 0.3099, 0.3531], ["F", "8f", 0.0995, 0.4664, 0.6447]], "relaxed_in": "r²SCAN+rVV10", "starting_structure": "a measured one from the Crystallography Open Database"}, "ground_state": {"method": "r²SCAN+rVV10", "program": "dft", "energy_above_hull_meV_per_atom": 142, "magnetic_order": "none"}, "notes_on_the_results": {"notes": ["Among the atoms of N, Vzz lies along 2 different directions.", "By Löwdin's projections, N's p orbital along the axis of Vzz holds 1.47 electrons, and the two across it 1.19 each on average. These counts move charge from anions to cations, so they compare only between sites with like neighbours, and to about 0.03 electron. In our tests such counts followed large changes of a gradient, but not always those of about 10%.", "Where the asymmetry is near 1, Vzz's sign and axis say little.", "The remaining notes are on the crystal's structure and ground state.", "Its volume ends 6% smaller than in the measured structure from which it began. The calculation leaves out thermal and zero-point expansion."]}, "run_times": {"this_property": ["r²SCAN+rVV10 single point with electric field gradients (58 atoms, 100 k-points): 26 s on 16 vCPUs (Intel Xeon).", "r²SCAN+rVV10 single point (58 atoms, 100 k-points): 51 s on 16 vCPUs (Intel Xeon).", "Together these used 21 vCPU-minutes."]}}